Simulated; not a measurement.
{"step": "SiICH2CHCH2* → SiCH2CHCH2* + I*", "face": "IrSi(011)", "about": "Part of a network of reactions for the thermal atomic layer deposition of IrSi on itself. The slab was cut from the crystal at rev-vdW-DF2's lattice (a = 5.556, b = 3.295, c = 6.265 Å), and is 7.4 Å thick, with its lowest 50% of atoms held and Si outermost. In rev-vdW-DF2 it had the lowest surface energy, by only 1 to 3%, of 38 endings of 9 low-index faces that aren't polar, each in its smallest cell, at chemical potentials midway between those of the film's equilibria with its two neighbouring solids. In rev-vdW-DF2's tests of this slab with Cl, CO and an adatom, a finer k-mesh than the energies' moved an energy of adsorption by up to 0.03 eV (1.6%), and more held layers by 0.07 eV (4.1%), where the percentages are of those energies' mean size.", "method": "Plane-wave PAW DFT in our DFT code. rev-vdW-DF2 made the structures and vibrations, from starts that learned potentials proposed, and r²SCAN+rVV10, optB88-vdW and RPBE are single points on those structures. optB88-vdW is close kin to rev-vdW-DF2, so their agreement shows little, and RPBE has no dispersion, so it binds large fragments too weakly. A star marks what is adsorbed. Each fragment is alone in its cell on a clean face, where a film that grows is crowded and rough. Energies are electronic, with no zero-point energy unless they say so. The slab is Ir48Si48, with its lowest 48 atoms held, in a cell of 1.57 nm² by 25 Å, with a dipole correction. Its k-mesh is 2×2 shifted for structures and 2×2 shifted for energies, which are extrapolated from a Gaussian smearing of 0.2 eV. Each energy had a search for lower electronic states. rev-vdW-DF2's also tested for a magnet, and the other methods have spin only where it found one. Wavenumbers are with the slab held still, so by the reduced mass the stretch of a bond to one of its atoms is too low, by up to about half where that atom is much the lighter. Reactants and products are each at their lowest found, and apart, from runs that aren't among those timed here. Atoms count as bonded within 1.22 times the sum of their covalent radii plus 0.1 Å, and hollows of different stacking aren't told apart.", "search": "The learned potential PET-MAD began 18 scans and 40 guesses with the bonds half made, and refined the lowest, which it also tried at 24 other places. Another learned potential climbed from 32 copies of the lowest tops. DFT tried 2 of the lowest paths, and a lower one may exist. Moves between sites and conformers are taken to be faster than the step. One calculator jumped between all these structures, which is the likely cause of any warning on its trajectory's energy.", "known_errors": ["Against 15 barriers of small molecules on Ru, Rh, Ir and NiAl, derived from measurements (three are those of functionals that match molecular beams, one of them RPBE), the mean absolute error was 0.41 eV (46% of the mean size) in rev-vdW-DF2, 0.50 (55%) in r²SCAN+rVV10, 0.35 (39%) in optB88-vdW and 0.16 (18%) in RPBE. On average rev-vdW-DF2 put the 7 from the gas 0.56 eV (77%) too low, the 5 splittings on the surface 0.29 eV (31%) too low and the 3 recombinations 0.28 eV (22%) too high. In rev-vdW-DF2, 29 differences between them of over 0.2 eV (0.87 on average) were 58% off, and 86% had the right sign. So rev-vdW-DF2 missed our pass mark (0.2 eV and 25%, with differences under 50% off and 85% right in sign). RPBE met it. Trends between faces are barely tested. No measured case had a halogen, a precursor or a large ligand, or was on Mo or a silicide.", "A random 162 steps were searched again on PET-MAD alone, about three times as hard and from another seed. In rev-vdW-DF2 its top was over 0.1 eV lower (about 14% of a typical barrier) in 24, and that much higher in 11. Only 10 of the lower ones were converged saddles that lead to the products, and those were at most 0.5 eV lower.", "As a test of the program alone, VASP made r²SCAN+rVV10 single points on the same structures for 1099 steps of smaller fragments without spin. Its barriers differed from our DFT code's by a mean 0.004 eV (0.6% of their mean size), and by at most 0.03."], "outcome": "The top is a saddle that was converged on DFT's forces, with a negative curvature along its mode. DFT relaxations from its two sides gave the structures before and after it. Those could stop at 0.05 eV/Å, so either may be a shelf and no true minimum.", "top_above_the_reactants_eV": {"rev-vdW-DF2": 0.49, "r²SCAN+rVV10": 0.54, "optB88-vdW": 0.52, "RPBE": 0.45, "range": "0.09 eV, 18% of their mean size (0.05 eV without RPBE)"}, "reaction_energy_eV": {"rev-vdW-DF2": 0.09, "r²SCAN+rVV10": 0.28, "optB88-vdW": -0.06, "RPBE": -0.35, "range": "0.63 eV, 323% of their mean size (0.34 eV without RPBE)", "signs": "differ"}, "rates": {"about": "By transition-state theory, at kT/h over the highest in free energy of the top and the two sides, with no tunnelling, diffusion or count of equivalent paths. Where two fragments meet, a constant is per site, and is to be multiplied by both coverages. The adsorbate's atoms vibrate harmonically on a rigid slab, with imaginary modes and those under 50 cm⁻¹ raised to that, which understates the entropy of what is loosely bound.", "°C": [200, 300, 400], "forward": {"rev-vdW-DF2_zero_point_change_to_the_top_eV": -0.01, "rev-vdW-DF2_prefactor_over_the_top_at_300_°C_per_s": "4.2e+12", "log10_rate_constant_per_s": {"rev-vdW-DF2": [7.4, 8.3, 9.0], "r²SCAN+rVV10": [6.9, 7.9, 8.6], "optB88-vdW": [7.2, 8.1, 8.8], "RPBE": [7.9, 8.8, 9.4], "range": [1.0, 0.9, 0.8], "range_without_RPBE": [0.5, 0.4, 0.4]}}, "backward": {"rev-vdW-DF2_zero_point_change_to_the_top_eV": 0.0, "rev-vdW-DF2_prefactor_over_the_top_at_300_°C_per_s": "3.6e+12", "log10_rate_constant_per_s": {"rev-vdW-DF2": [8.2, 9.0, 9.5], "r²SCAN+rVV10": [9.7, 10.2, 10.5], "optB88-vdW": [6.3, 7.4, 8.2], "RPBE": [4.0, 5.5, 6.6], "range": [5.7, 4.7, 3.9], "range_without_RPBE": [3.4, 2.8, 2.3]}}}, "in_rev-vdW-DF2": {"apart": {"SiICH2CHCH2*": "C to 1 Ir; C to 1 Si; Si to 2 Ir; I to 1 Si", "SiCH2CHCH2*": "C to 1 Si (×2); Si to 4 Ir and 2 Si", "I*": "I to 1 Si"}, "along_the_path": {"before": {"eV_against_the_top_on_the_structures_mesh": -0.49, "parting_Si9–I10_Å": 2.65, "bonded": "C to 1 Ir; C to 1 Si; Si to 2 Ir; I to 1 Si"}, "top": {"eV_against_the_top_on_the_structures_mesh": 0.0, "parting_Si9–I10_Å": 3.46, "bonded": "C to 1 Ir; C to 1 Si; Si to 3 Ir and 2 Si; I to 1 Si"}, "after": {"eV_against_the_top_on_the_structures_mesh": -0.19, "parting_Si9–I10_Å": 4.14, "bonded": "C to 1 Ir; C to 1 Si; Si to 3 Ir and 2 Si; I to 1 Si"}}, "at_the_top": {"bonds_to_the_slab_Å": {"C1–Ir(s)": [2.19], "C4–Si(s)": [1.94], "Si9–Ir(s)": [2.27, 2.37, 3.0], "Si9–Si(s)": [2.73, 2.92], "I10–Si(s)": [2.56]}, "own_bonds_Å": {"C1–C4": 1.53, "C4–C6": 1.54, "C6–Si9": 1.88}, "bader_charge_e": -0.09, "bader_charges_e": {"C1": -0.11, "C4": -0.58, "C6": -0.68, "Si9": 1.64, "I10": -0.47}, "work_function_eV": {"clean": 4.95, "with_it": 4.67}, "d_band_centre_of_the_bonded_atoms_when_clean_eV": -2.11, "largest_move_of_a_slab_atom_Å": 0.29, "wavenumbers_cm-1": "101i 31 40 124 148 192 234 276 338 409 465 595 684 707 742 867 970 995 1044 1082 1124 1153 1231 1371 1395 2926 2936 2942 2990 2994", "structure_Å": "C1 0.00 0.00 1.52; H2 0.95 0.32 1.96; H3 -0.76 0.75 1.79; C4 -0.37 -1.42 1.97; H5 0.30 -1.79 2.76; C6 -1.83 -1.50 2.45; H7 -2.03 -2.45 2.97; H8 -2.12 -0.67 3.10; Si9 -2.84 -1.63 0.87; I10 -5.61 -2.69 2.65; Ir(s) 0.13 0.04 -0.67; Si(s) -0.06 -2.26 0.25; Si(s) -1.80 -1.11 -1.60; Ir(s) -4.23 -1.49 -0.92; Ir(s) -2.17 -3.36 -0.60; Ir(s) -2.55 1.00 -0.55; Si(s) -6.13 -2.64 0.14"}}, "run_times": ["a search for a fragment's poses with the learned potential PET-MAD (106 atoms): 923 s on 16 vCPUs (Intel Xeon).", "a search for a step's saddles with the learned potential PET-MAD (106 atoms): 726 s on 16 vCPUs (AMD EPYC).", "rev-vdW-DF2 search for a saddle and its ends in our DFT code, with the learned potential PET-MAD choosing the steps (106 atoms): 1,443 s on 16 vCPUs (Intel Xeon).", "rev-vdW-DF2 relaxation of a slab in our DFT code (96 atoms): 55 s on 16 vCPUs (AMD EPYC).", "rev-vdW-DF2 single point on a slab in our DFT code, with a search for lower electronic states, 3 runs (96 to 106 atoms): 29 to 285 s each on 16 vCPUs (AMD EPYC).", "r²SCAN+rVV10 single point on a slab in our DFT code, with a search for lower electronic states, 2 runs (96 to 106 atoms): 116 to 371 s each on 16 vCPUs (AMD EPYC, Intel Xeon).", "optB88-vdW single point on a slab in our DFT code, with a search for lower electronic states, 2 runs (96 to 106 atoms): 31 to 68 s each on 16 vCPUs (AMD EPYC, Intel Xeon).", "RPBE single point on a slab in our DFT code, with a search for lower electronic states, 2 runs (96 to 106 atoms): 21 to 100 s each on 16 vCPUs (AMD EPYC, Intel Xeon).", "searches for saddles and their ends with a learned potential, and not DFT (106 atoms): 14 s on one shared H100.", "rev-vdW-DF2 force constants of an adsorbate by finite differences in our DFT code, 2 runs (106 atoms): 573 to 602 s each on 16 vCPUs (AMD EPYC)."]}